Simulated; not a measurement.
{"formula": "U", "space_group": "Cmcm", "property": "plasma frequency and Fermi velocity", "method": {"name": "r²SCAN", "program": "The DFT code and BoltzTraP2 26.3.1", "known_error": "In our tests on 28 metals, its plasma frequencies missed the measured ones by 13% in the median and were mostly too high, most of all in the magnets Fe and FeSn, at 1.7 and 2.6 times the measured."}, "notes": ["BoltzTraP2 interpolated the bands from 816 irreducible k-points. The sums over the Fermi surface are at 300 K, without spin–orbit coupling. The plasma frequency is Drude's, unscreened. All electrons are taken to have one mean free path λ, which isn't calculated. Correlations that make electrons heavier are left out.", "In reality an actinide's 5f bands are much changed by spin–orbit coupling and by correlation, which are left out, so these figures are only a rough guide wherever those bands reach the Fermi level.", "The remaining notes are on the crystal's structure and ground state.", "DFT can miss strong correlation in the 5f bands of uranium, so the real states at the Fermi level may be quite different."], "structure": {"cell": {"a": 2.764, "b": 5.858, "c": 4.842}, "sites": [["U", "4c", 0, 0.0956, 0.25]], "relaxed_in": "r²SCAN", "starting_structure": "a measured one from the Crystallography Open Database"}, "values": {"plasma_frequency_eV": 5.67, "rms_fermi_velocity_1e5_m_per_s": 3.57, "resistivity_times_mean_free_path_1e-16_ohm_m2": 5.77, "lowest_plasma_frequency_eV": 5.46, "highest_plasma_frequency_eV": 5.98, "resistivity_times_mean_free_path_along_best_axis_1e-16_ohm_m2": 5.48, "resistivity_times_mean_free_path_along_worst_axis_1e-16_ohm_m2": 6.0}, "ground_state": {"method": "r²SCAN", "program": "dft", "energy_above_hull_meV_per_atom": 0, "magnetic_order": "none"}, "notes_on_the_results": {"notes": ["The plasma frequency is 5.98 eV along b, 5.54 along c and 5.46 along a, with a root mean square of 5.67.", "The resistivity times λ is 5.48 × 10⁻¹⁶ Ω m² along b, 5.87 along c and 6.00 along a, with a harmonic mean of 5.77."]}, "run_times": {"this_property": ["r²SCAN single point with band energies, 3 runs (2 atoms, 1,080 k-points): from 7 s (bands at 339 k-points) to 13 s (bands at 816 k-points) on 4 vCPUs (AMD EPYC), summing to 29 s.", "BoltzTraP2, band interpolation and Boltzmann transport, 2 runs (2 atoms, 7 bands): 7 s (339 irreducible k-points) and 10 s (816 irreducible k-points) on 4 vCPUs (AMD EPYC).", "Together these used 3.1 vCPU-minutes."]}}